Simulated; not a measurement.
{"formula": "LaY4Sc2", "space_group": "P1", "property": "Bader charges", "method": {"name": "r²SCAN, with Bader's analysis of the density", "program": "our DFT code", "known_error": "In our tests on over 100 crystals, our DFT code's and VASP's mean charges of an element differed by 0.01 e in the median, and by about 0.3 e at most, in perchlorates, where our DFT code's match a calculation with all the electrons."}, "notes": ["Sites are numbered by element in the order of the structure's list, and are given only where an element's atoms differ by 0.05 e or more.", "A Bader charge is not an oxidation state: in a salt it's usually smaller, and in an alloy it also counts how the atoms share the space.", "Our own script averages the atoms' charges, and gives any maximum of the density on a bond between two like atoms of a non-metal or metalloid to those atoms.", "Electrons between the atoms, as in an electride, count as an atom's unless the density has a maximum there."], "caution": "The crystal's structure or ground state is in some doubt; see the notes after the results.", "structure": {"cell": {"a": 6.992, "b": 8.552, "c": 8.785, "alpha": 115.63, "beta": 100.18, "gamma": 101.2}, "sites": [["La", "1a", 0, 0, 0], ["La", "1a", 0.2907, 0.6814, 0.5657], ["Y", "1a", 0.0126, 0.8357, 0.307], ["Y", "1a", 0.1119, 0.5617, 0.9072], ["Y", "1a", 0.3902, 0.4144, 0.1625], ["Y", "1a", 0.4074, 0.238, 0.4451], ["Y", "1a", 0.5077, 0.0085, 0.0341], ["Y", "1a", 0.6107, 0.5655, 0.8956], ["Y", "1a", 0.7007, 0.116, 0.7213], ["Y", "1a", 0.9052, 0.2523, 0.4425], ["Sc", "1a", 0.2105, 0.1397, 0.7296], ["Sc", "1a", 0.5179, 0.8322, 0.2983], ["Sc", "1a", 0.7821, 0.6673, 0.5434], ["Sc", "1a", 0.8796, 0.4118, 0.159]], "relaxed_in": "r²SCAN", "starting_structure": "a calculated one from the Alexandria database"}, "values": {"mean_charges_e": {"La": 0.05, "Y": 0.3, "Sc": -0.62}, "charges_of_unlike_sites_e": {"La1": -0.13, "La2": 0.22, "Y1": 0.2, "Y2": 0.57, "Y3": -0.14, "Y4": 0.26, "Y5": 0.09, "Y6": 0.63, "Y7": 0.38, "Y8": 0.41, "Sc1": -0.57, "Sc2": -0.95, "Sc3": -0.15, "Sc4": -0.82}, "mean_basin_volumes_Å3": {"La": 36.6, "Y": 29.6, "Sc": 33.6}}, "ground_state": {"method": "r²SCAN", "program": "our DFT code", "energy_above_hull_meV_per_atom": 82, "magnetic_order": "antiferromagnetic", "kind_of_order_is_decided_in_this_method": false}, "notes_on_the_results": {"notes": ["The remaining notes are on the crystal's structure and ground state.", "The magnetic order is undecided, since the lowest states are too close to rank with confidence. DFT often gives a metal weak moments that the real one lacks, so this one's may not be real."]}, "run_times": {"this_property": ["Our DFT code, r²SCAN single point with Bader charges, with its SCF unconverged (28 atoms, 126 k-points, spin-polarised): 33 min on 16 vCPUs (AMD EPYC).", "Our DFT code, r²SCAN single point with Bader charges (28 atoms, 126 k-points, spin-polarised): 35 min on 32 vCPUs (AMD EPYC).", "Together these used 28 vCPU-hours."]}}